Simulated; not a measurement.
{"fragment": "CH2CCHCC", "formula": "C5H3", "face": "NiAl(100)", "about": "Part of a network of reactions for the thermal atomic layer deposition of NiAl on itself. The slab was cut from the crystal at rev-vdW-DF2's lattice (a = 2.881 Å), and is 8.6 Å thick, with its lowest 57% of atoms held and Al outermost. In rev-vdW-DF2 its surface energy is 26% above that of the lowest face that was tried, (110), at chemical potentials midway between those of the film's equilibria with its two neighbouring solids. In rev-vdW-DF2's tests of this slab with Cl, CO and an adatom, a finer k-mesh than the energies' moved an energy of adsorption by up to 0.02 eV (1.4%), a wider cell (where the site was the same) by 0.007 eV (0.4%), and more held layers by 0.03 eV (1.9%), where the percentages are of those energies' mean size.", "method": "Plane-wave PAW DFT. rev-vdW-DF2 made the structures and vibrations, from starts that learned potentials proposed, and r²SCAN+rVV10, optB88-vdW and RPBE are single points on those structures. optB88-vdW is close kin to rev-vdW-DF2, so their agreement shows little, and RPBE has no dispersion, so it binds large fragments too weakly. A star marks what is adsorbed. Each fragment is alone in its cell on a clean face, where a film that grows is crowded and rough. Energies are electronic, with no zero-point energy unless they say so. The slab is Al48Ni36, with its lowest 48 atoms held, in a cell of 1.00 nm² by 25 Å, with a dipole correction. Its k-mesh is 2×2 shifted for structures and 3×3 shifted for energies, which are extrapolated from a Gaussian smearing of 0.2 eV. Each energy had a search for lower electronic states. rev-vdW-DF2's also tested for a magnet, and the other methods have spin only where it found one. Free molecules and solids were relaxed in rev-vdW-DF2 too, in cells and meshes of their own, and each method has one cutoff for them and the slab. Atoms count as bonded within 1.22 times the sum of their covalent radii plus 0.1 Å, and hollows of different stacking aren't told apart. Wavenumbers are with the slab held still, so by the reduced mass the stretch of a bond to one of its atoms is too low, by up to about half where that atom is much the lighter.", "search": "The learned potential PET-MAD relaxed 112 starts, which were made by docking it at random sites. It then tried 96 changes to the lowest. Another learned potential relaxed 144 more starts. DFT relaxed 5 of the proposed structures.", "known_errors": ["Against 9 binding energies of H, O and small molecules on Ru, Rh and Ir, derived from measurements, the mean absolute error was 0.33 eV (29% of the mean size) in rev-vdW-DF2, 0.49 (43%) in r²SCAN+rVV10, 0.33 (29%) in optB88-vdW and 0.29 (25%) in RPBE. In rev-vdW-DF2, all of them were too strong. RPBE's error is mostly that of NH₃ and two alkanes, which it binds too weakly or not at all. In rev-vdW-DF2, 7 differences between them of over 0.2 eV (0.61 on average) were 25% off, and 100% had the right sign. So rev-vdW-DF2 missed our pass mark (0.2 eV and 25%, with differences under 50% off and 85% right in sign). Trends between faces are barely tested. No measured case had a halogen, a precursor or a large ligand, or was on Mo or a compound.", "A random 75 early fragments were searched again, about three times as hard and from another seed. In rev-vdW-DF2 that found a state over 0.1 eV lower (3% of a mean formation energy) in 6 of them, by at most 0.8 eV. The larger ones among them had had about 50 to 65 starts on PET-MAD, where later ones have 112."], "first_starts_that_became_something_else_on_PET-MAD": {"cyclo[C(CH2)CCCH]*": 2, "CH2CCCC* + H*": 1, "cyclo[CCCH(CCH2)]*": 1, "CHCCHCC* + H*": 1}, "formation_energy_eV": {"reaction": "5 CH4(g) → CH2CCHCC* + 8.5 H2(g)", "rev-vdW-DF2": 5.76, "r²SCAN+rVV10": 6.44, "optB88-vdW": 5.63, "RPBE": 7.27, "range": "1.64 eV, 26% of their mean size (0.81 eV without RPBE)", "signs": "agree"}, "in_rev-vdW-DF2": {"bonded": "C to 2 Al (×3); C to 1 Al (×2)", "bonds_to_the_slab_Å": {"C1–Al(s)": [2.0, 2.02], "C2–Al(s)": [1.96, 2.26], "C3–Al(s)": [2.21], "C5–Al(s)": [2.16, 2.36], "C6–Al(s)": [2.18]}, "own_bonds_Å": {"C1–C2": 1.42, "C2–C3": 1.43, "C3–H4": 1.1, "C3–C5": 1.47, "C5–C6": 1.41, "C6–H7": 1.1, "C6–H8": 1.09}, "bader_charge_e": -3.57, "bader_charges_e": {"C1": -1.43, "C2": -0.77, "C3": -0.35, "H4": 0.03, "C5": -0.66, "C6": -0.43, "H7": 0.02, "H8": 0.02}, "work_function_eV": {"clean": 4.22, "with_it": 4.14}, "largest_move_of_a_slab_atom_Å": 0.29, "wavenumbers_cm-1": "175 200 272 280 316 371 418 488 520 546 619 702 750 820 924 1049 1115 1192 1275 1326 1431 2928 2971 3054", "poses_and_their_eV_above_it_on_the_structures_mesh": [["C to 2 Al (×3); C to 1 Al (×2)", 0.0], ["C to 3 Al; C to 2 Al; C to 1 Al (×3)", 0.04], ["C to 2 Al; C to 1 Al (×3)", 0.09], ["C to 2 Al (×3); C to 1 Al (×2)", 0.23], ["C to 2 Al; C to 1 Al (×2)", 0.24]], "structure_Å": "C1 0.00 0.00 0.95; C2 -1.28 0.51 1.28; C3 -1.72 1.75 1.84; H4 -1.10 2.27 2.59; C5 -3.10 2.23 1.66; C6 -3.37 3.53 2.14; H7 -2.64 4.05 2.78; H8 -4.41 3.86 2.25; Al(s) 0.12 -1.78 0.01; Al(s) 1.71 0.65 0.14; Al(s) -2.38 -0.30 -0.13; Al(s) -0.76 2.25 -0.08; Al(s) -4.48 1.50 0.17; Al(s) -3.11 3.92 0.02"}, "run_times": ["a search for a fragment's poses with the learned potential PET-MAD (92 atoms): 491 s on 16 vCPUs (AMD EPYC).", "relaxations with a learned potential, and not DFT (92 atoms): 16 s on one shared H100.", "rev-vdW-DF2 relaxation of a slab, 6 runs (84 to 92 atoms): 53 to 139 s each on 16 vCPUs (AMD EPYC, Intel Xeon).", "rev-vdW-DF2 single point on a slab, with a search for lower electronic states, 4 runs (84 to 92 atoms): 25 to 794 s each on 16 vCPUs (AMD EPYC, Intel Xeon).", "r²SCAN+rVV10 single point on a slab, with a search for lower electronic states, 2 runs (84 to 92 atoms): 214 to 225 s each on 16 vCPUs (Intel Xeon).", "optB88-vdW single point on a slab, with a search for lower electronic states, 2 runs (84 to 92 atoms): 37 to 44 s each on 16 vCPUs (AMD EPYC).", "RPBE single point on a slab, with a search for lower electronic states, 2 runs (84 to 92 atoms): 41 to 58 s each on 16 vCPUs (AMD EPYC, Intel Xeon).", "rev-vdW-DF2 force constants of an adsorbate by finite differences in the DFT code, 2 runs (92 atoms): 593 to 986 s each on 16 vCPUs (Intel Xeon)."]}